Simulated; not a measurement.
{"formula": "Cd2B2O5", "space_group": "P-1", "property": "band gap", "method": {"name": "HSE06, without phonons or spin–orbit coupling, but for the values that name the coupling", "program": "dft"}, "notes": ["HSE06's band edges were sought on its k-mesh, at points where the ground state's bands lie at or near their edges, and where its own levels pointed to a narrower gap. So a place that symmetry doesn't fix is usually taken from those bands, and is only rough.", "Coordinates of k are in the reciprocal axes of the conventional cell."], "structure": {"cell": {"a": 3.45, "b": 6.372, "c": 9.965, "alpha": 105.72, "beta": 90.78, "gamma": 91.82}, "sites": [["Cd", "2i", 0.2257, 0.3473, 0.0924], ["Cd", "2i", 0.2495, 0.7764, 0.6255], ["B", "2i", 0.3227, 0.8745, 0.1813], ["B", "2i", 0.3284, 0.3274, 0.656], ["O", "2i", 0.2007, 0.0802, 0.1981], ["O", "2i", 0.2569, 0.2922, 0.5177], ["O", "2i", 0.2713, 0.705, 0.0645], ["O", "2i", 0.2737, 0.524, 0.7495], ["O", "2i", 0.4767, 0.1527, 0.6999]], "relaxed_in": "r²SCAN", "starting_structure": "a measured one from the Crystallography Open Database"}, "values": {"band_gap_eV": 4.36, "gap_type": "indirect, but nearly direct", "valence_top_at": "near k = (0.33, 0, −0.33)", "conduction_bottom_at": "Γ", "least_direct_gap_eV": 4.38, "least_direct_gap_at": "Γ", "band_gap_with_spin_orbit_eV": 4.36}, "ground_state": {"method": "r²SCAN", "program": "dft", "energy_above_hull_meV_per_atom": 0, "band_gap_eV": 3.17, "magnetic_order": "none"}, "notes_on_the_results": {"notes": ["Spin–orbit coupling doesn't change the gap in r²SCAN on this structure, and so is taken not to change HSE06's."], "on_the_method": {"known_error": "In our tests on crystals other than halides to which it gave 4 to 6 eV, HSE06 missed 14 measured band gaps by 0.4 eV on average, nearly always too narrow, and 28 edges of absorption by as much, either way."}}, "run_times": {"this_property": ["HSE06 single point with band energies (18 atoms, 30 k-points, bands at 7 k-points): 22 s on 16 vCPUs (AMD EPYC).", "r²SCAN+SOC single point with band energies (18 atoms, 48 k-points, with a search for the band edges over many further k-points): 19 s on 16 vCPUs (AMD EPYC).", "Together these used 11 vCPU-minutes.", "Of these, the runs added for a study of the band edges with spin–orbit coupling (methods run: r²SCAN+SOC) used 5.1 vCPU-minutes.", "A calculation may also rest on runs that weren't added for it."]}}